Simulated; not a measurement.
{"formula": "CsEuI3", "space_group": "P4/mbm", "property": "refractive index and optical absorption", "method": {"name": "r²SCAN+rVV10 by independent particles, moved to HSE06's gap, without excitons, local fields, phonons or spin–orbit coupling", "program": "dft", "known_error": "We have no test on magnets, and in our tests on 54 other crystals with direct gaps over 1.2 eV, it missed the refractive index measured below the gap by 3% on average."}, "notes": ["Spin–orbit coupling, which is left out, narrows the band gap by an estimated 0.34 eV, and may move the onsets by as much. A solar cell's efficiency could be far from this one.", "The onsets share the error of HSE06's gap. In our tests on three rock-salt chalcogenides of divalent europium, HSE06's gap was 1 to 1.5 eV narrower than the measured one, and we have no test on its other compounds.", "The remaining notes are on the crystal's structure and ground state.", "r²SCAN can make the volume of a compound of divalent Eu 5% too small.", "r²SCAN puts europium's filled 4f states too high, so the real gap may be much wider than r²SCAN's.", "With spin–orbit coupling a gap in r²SCAN+rVV10 is usually too narrow, so it needn't be nearer the real one than the gap without.", "r²SCAN+rVV10 can choose the wrong magnetic order, or give one to a crystal that really has none."], "caution": "Some of these results are doubtful; see the notes after them.", "values": {"refractive_index_at_long_wavelengths": 1.78, "electronic_permittivity": 3.17, "refractive_index_at_589_nm": 1.82, "birefringence_at_long_wavelengths": 0.001, "birefringence_at_589_nm": 0.001, "abbe_number": 25, "onset_of_direct_absorption_at_1_per_μm_eV": 3.58, "onset_above_band_gap_eV": 0.08, "onset_of_direct_absorption_at_10_per_μm_eV": 4.21, "direct_absorption_at_589_nm_per_μm": 0, "efficiency_of_an_ideal_solar_cell_0.5_μm_thick_by_direct_absorption_percent": 1.0}, "structure": {"cell": {"a": 8.648, "c": 6.436}, "sites": [["Cs", "2c", 0, 0.5, 0.5], ["Eu", "2a", 0, 0, 0], ["I", "2b", 0, 0, 0.5], ["I", "4g", 0.1791, 0.6791, 0]], "relaxed_in": "r²SCAN+rVV10", "starting_structure": "a calculated one, made by putting other elements into a structure from the Materials Project or the Crystallography Open Database and relaxing it with the learned potential PET-OMat"}, "ground_state": {"method": "r²SCAN+rVV10", "program": "dft", "energy_above_hull_meV_per_atom": 23, "magnetic_order": "antiferromagnetic", "kind_of_order_is_decided_in_this_method": false}, "notes_on_the_results": {"notes": ["Every transition is moved up by 2.05 eV, which makes the least direct gap 3.50 eV, as in HSE06. That is also its band gap.", "The transition across r²SCAN+rVV10's least direct gap is weak: its Kane energy 2|p|²/m is 0.01 eV, as a mean over polarisations (0.00 across c and 0.03 along c). Several states lie at each end, and the Kane energy is summed over those at one end. The first transition at that point whose mean Kane energy is 1 eV or more lies 3.05 eV higher.", "The polarisations' onsets lie close together: their spread, from where one reaches 1 per μm to where all do, is 0.01 eV.", "Up to 11 eV, the mean ε₂, smoothed by 0.1 eV, has peaks of 0.96 at 4.3 eV, 0.32 at 5.3 eV, 4.0 at 7.3 eV and 5.8 at 8.0 eV.", "The shift exceeds the gap that it corrects, so the strength of the absorption near the edge is uncertain. Where that absorption is strong, the index is uncertain too, even at long wavelengths. In a magnet one shift for all transitions is crude, and those within an ion's own shell, which colour many such crystals, are missing. If p, d or f levels of I form a band edge, spin–orbit coupling mixes them, which can brighten a weak or forbidden transition, though not one that parity forbids. r²SCAN+rVV10 misplaces the f levels of Eu, so the transitions from or to them are unreliable.", "The remaining notes are on the crystal's structure and ground state.", "The crystal lies 23 meV per atom above another structure of this formula, one built by analogy with a form of CsSrI₃, in space group Cmcm.", "The magnetic order is undecided, since the lowest states are too close to rank with confidence.", "The gap depends on the order: in r²SCAN+rVV10 and on the same k-points, another state, with a net moment of 7.0 μB per formula unit, has a gap that is 0.20 eV narrower.", "The ground state's band edges weren't searched for again with spin–orbit coupling, so its gap with that may be too wide."]}, "run_times": {"this_property": ["HSE06 single point with band energies (20 atoms, 8 k-points, bands at 4 k-points, spin-polarised): 53 s on 32 vCPUs (Intel Xeon).", "r²SCAN+rVV10 single point with independent-particle optics (20 atoms, 36 k-points, 18-point k-mesh for the optics, 358 bands, k·p interpolation between the k-points, spin-polarised): 2.8 min on 16 vCPUs (Intel Xeon).", "r²SCAN+rVV10 single point with independent-particle optics (20 atoms, 36 k-points, 1 k-point for the optics, 86 empty bands, spin-polarised): 42 s on 16 vCPUs (AMD EPYC).", "Together these used 84 vCPU-minutes."]}}